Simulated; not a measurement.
{"formula": "CeBr4", "space_group": "C2/m", "property": "one free layer's structure and bands, and the energy to peel it off the crystal", "method": {"name": "r²SCAN+rVV10, with HSE06 for the gap that is marked so", "program": "dft", "known_error": "In our tests its exfoliation energies lay within the wide scatter of measurements for three crystals and 35% under the one measurement for a fourth, the gaps of 11 monolayers were on average a fifth narrower than tunnelling spectra give on a substrate (which itself narrows them), and the ionisation energies of three dichalcogenides were within 0.15 eV of the usual values on a substrate, so that with the narrow gaps their affinities came out 0.4 to 0.6 eV too large, while wide-gap BN's ionisation energy was 1.5 eV too small. Those tests were all without HSE06."}, "notes": ["Here k is in the reciprocal vectors of the layer's cell.", "The layer's values leave out spin–orbit coupling.", "The shortest contact between the crystal's layers is Br–Br.", "The layer was relaxed with about 14 Å of vacuum between its images, keeping its symmetry, and wasn't tested for distortions or unstable vibrations. Its cell is converged to about 0.3% by its stress, with any steps made between relaxations in fixed cells.", "The space group and the ground state are the bulk crystal's, as are the sizes of the errors in the later notes, though their warnings about the method hold for the layer too.", "The remaining notes are on the crystal's structure and ground state.", "r²SCAN leaves the 4f electron of trivalent Ce at the Fermi level, which can make an insulator a metal. A partly filled 4f shell has several states in r²SCAN, and a calculation can end in one that is up to 0.1 eV per atom above the lowest.", "The gap of a halide in r²SCAN+rVV10 is typically 25 to 35% too narrow, by our tests."], "caution": "Some of these results are doubtful; see the notes after them.", "structure": {"free_layer": {"layer_group_in_its_standard_setting": "c2/m11", "cell": {"a": 7.078, "b": 7.078, "gamma": 102.48}, "columns": ["element", "x", "y", "height_Å"], "atoms": [["Ce", 0.2994, 0.7006, -0.429], ["Ce", 0.7006, 0.2994, 0.429], ["Br", 0.1497, 0.8503, -2.504], ["Br", 0.5409, 0.4591, -1.8], ["Br", 0.0469, 0.3353, -1.165], ["Br", 0.6647, 0.9531, -1.165], ["Br", 0.3353, 0.0469, 1.165], ["Br", 0.9531, 0.6647, 1.165], ["Br", 0.4591, 0.5409, 1.8], ["Br", 0.8503, 0.1497, 2.504]], "relaxed_in": "r²SCAN+rVV10"}, "bulk_crystal": {"cell": {"a": 11.062, "b": 8.838, "c": 6.964, "beta": 96.61}, "sites": [["Ce", "4i", 0.1972, 0, 0.4394], ["Br", "4i", 0.0595, 0, 0.759], ["Br", "4i", 0.3359, 0, 0.1522], ["Br", "8j", 0.1341, 0.3074, 0.3257]], "relaxed_in": "r²SCAN+rVV10", "starting_structure": "a calculated one, made by putting other elements into a structure from the Materials Project or the Crystallography Open Database and relaxing it with the learned potential PET-OMat"}}, "values": {"exfoliation_energy_meV_per_Å2": 10.8, "exfoliation_energy_meV_per_atom": 53, "layer_band_gap_eV": 1.22, "layer_gap_is_direct": null, "layer_least_direct_gap_eV": 1.23, "layer_least_direct_gap_at": "a point near k = (0.12, −0.12)", "layer_band_gap_hse06_eV": 2.16, "layer_ionisation_energy_eV": 7.64, "layer_electron_affinity_eV": 6.42, "layer_magnetic_order": "none", "layer_thickness_between_outermost_nuclei_Å": 5.01, "layer_strain_when_freed_percent": {"least": -0.2, "greatest": 0.3}, "layer_spacing_in_the_crystal_Å": 6.92, "shortest_contact_between_layers_Å": 3.74}, "ground_state": {"method": "r²SCAN+rVV10", "program": "dft", "energy_above_hull_meV_per_atom": 20, "magnetic_order": "none"}, "notes_on_the_results": {"notes": ["The layer's gap comes out indirect, with its valence top at a point near k = (0.12, −0.12) and its conduction bottom at k = (0.5, −0.5), but by under 0.1 eV, too little for the method to settle.", "In HSE06, by the DFT code, at the same positions and without spin–orbit coupling, the layer's gap is 2.16 eV, direct or nearly so. The crystal's gap in HSE06 is 2.04 eV.", "The remaining notes are on the crystal's structure and ground state.", "The crystal lies 20 meV per atom above another structure of this formula, one built by analogy with a form of ThBr₄, in space group I4_1/a.", "Its Ce comes out tetravalent, with no moment, which is doubtful in a compound without N, O, F or Cl: in our tests Ce was trivalent in all 30 such compounds that had a gap and a measured structure, though most of their formulas ask for that. So the real crystal, if it exists, may have moments on Ce, and then a narrower gap or none, whatever the method's usual error."]}, "run_times": {"this_property": ["r²SCAN+rVV10 single point, 7 runs (10 atoms): from 17 s (4×4×4 k-mesh) to 22 s (16 k-points, cell with vacuum) on 4 vCPUs, summing to 2.2 min.", "r²SCAN+rVV10 single point, 4 runs (10 atoms, 4×4×4 k-mesh): 5 to 8 s each on 16 vCPUs, summing to 27 s.", "r²SCAN+rVV10 relaxation in a fixed cell, 4 runs (10 atoms, 16 k-points, cell with vacuum): from 7 s to 13 s (both of those: 4 steps) on 16 vCPUs (AMD EPYC), summing to 44 s.", "r²SCAN+rVV10 single point with band energies, 2 runs (10 atoms, 16 k-points, cell with vacuum): 13 s (bands at 35 k-points) and 14 s (bands at 41 k-points) on 16 vCPUs.", "HSE06 single point with band energies (10 atoms, 9 k-points, bands at 5 k-points, cell with vacuum): 1.9 min on 32 vCPUs (AMD EPYC).", "HSE06 single point with band energies (10 atoms, 50 k-points, bands at 4 k-points): 2.5 min on 16 vCPUs (AMD EPYC).", "Together these used 2.2 vCPU-hours."]}}